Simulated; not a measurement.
{"material": "amorphous Al₇₀B₂₅Zr₅ oxide", "nominal_atomic_percent": {"Al": 27.72, "B": 9.9, "O": 60.4, "Zr": 1.98}, "how_its_cells_were_made": "The learned potential PET-MAD-S 1.6 cooled 6 melts of about 101 atoms (starting temperature 3200 to 3600 K) at 89 to 99 K/ps, with its pressure corrected to DFT's, to 45% of their starting temperature, and then to 300 K in a few ps. VASP, in r²SCAN+rVV10 without spin, then relaxed each glass's atoms and volume at 0 K. Springs kept the hot anions from pairing. So fast a quench leaves more disorder than a real glass has, and the composition may really crystallise or unmix.", "cell": "Number 1 of 6. One cell's values scatter about the glass's.", "atoms_in_the_cell": {"Al": 28, "B": 10, "O": 61, "Zr": 2}, "structure": {"method": "A learned potential's quench, last relaxed in r²SCAN+rVV10 by our DFT code.", "cubic_cell_side_angstrom": 10.159, "positions_angstrom": {"Al": [[2.74, 4.14, 3.19], [1.78, 1.44, 5.12], [7.77, 6.46, 5.9], [4.9, 7.16, 9.55], [0.36, 6.44, 0.73], [8.37, 0.82, 9.5], [9.06, 10.02, 2.05], [6.87, 9.0, 7.77], [3.69, 0.18, 7.21], [8.46, 2.73, 2.13], [10.0, 8.62, 4.8], [7.71, 7.98, 0.26], [6.04, 1.6, 7.35], [4.62, 1.87, 4.8], [9.2, 4.93, 8.64], [4.78, 8.37, 3.46], [8.66, 6.83, 3.13], [5.73, 4.15, 6.05], [1.05, 1.76, 7.9], [2.8, 6.21, 8.14], [1.45, 8.91, 2.56], [3.87, 4.98, 0.83], [5.2, 7.53, 6.38], [1.14, 3.59, 0.43], [7.14, 0.36, 4.3], [1.37, 1.57, 2.42], [3.66, 2.02, 9.76], [2.53, 6.9, 4.85]], "B": [[8.98, 7.47, 8.4], [5.99, 6.6, 1.8], [4.29, 1.57, 1.85], [5.72, 3.78, 2.99], [3.01, 3.58, 6.74], [1.24, 7.78, 7.07], [3.74, 9.08, 1.03], [9.23, 1.02, 5.84], [8.77, 3.34, 6.52], [8.26, 4.45, 4.32]], "O": [[3.39, 0.74, 5.53], [5.91, 3.49, 4.32], [6.08, 1.18, 5.58], [5.57, 5.82, 0.68], [8.92, 6.37, 7.57], [1.99, 6.76, 6.53], [6.94, 8.01, 6.31], [8.71, 10.08, 5.2], [4.42, 1.51, 8.16], [3.29, 6.25, 9.88], [2.7, 5.33, 4.34], [1.26, 7.92, 1.01], [4.14, 3.31, 5.92], [1.4, 7.92, 4.01], [0.44, 5.0, 9.75], [8.25, 9.64, 0.54], [4.39, 3.69, 9.88], [4.81, 8.41, 0.63], [9.36, 8.61, 2.98], [0.36, 1.12, 6.22], [7.6, 5.57, 3.92], [3.01, 9.8, 0.11], [3.36, 9.05, 2.39], [4.71, 1.47, 3.12], [9.2, 7.19, 9.79], [1.98, 2.68, 6.6], [6.21, 9.26, 3.65], [7.72, 4.85, 9.5], [8.43, 2.11, 6.02], [8.12, 1.09, 2.89], [2.99, 4.58, 7.59], [5.08, 9.3, 7.23], [1.39, 7.67, 8.46], [8.88, 3.51, 3.65], [8.68, 8.73, 8.14], [10.03, 0.86, 8.97], [4.36, 6.99, 7.85], [7.99, 2.24, 0.32], [1.17, 0.33, 3.76], [6.55, 7.82, 9.14], [6.73, 3.59, 2.04], [5.06, 1.5, 0.72], [2.24, 4.52, 1.5], [8.33, 4.45, 5.79], [6.02, 5.84, 6.12], [4.07, 7.81, 5.01], [9.05, 7.15, 4.89], [2.93, 1.81, 1.5], [6.39, 3.3, 7.52], [9.74, 5.94, 2.13], [2.1, 0.21, 7.97], [9.52, 3.49, 7.64], [5.13, 6.79, 2.79], [4.46, 4.15, 2.5], [0.15, 2.68, 1.61], [2.04, 2.64, 3.79], [0.61, 0.12, 1.45], [0.57, 8.69, 6.41], [1.9, 2.53, 9.37], [7.14, 0.59, 8.26], [7.27, 7.16, 1.76]], "Zr": [[6.44, 3.58, 10.06], [1.17, 9.45, 9.6]]}}, "density": {"method": "The volume that VASP's r²SCAN+rVV10 gave after the learned potential's quench.", "known_error": "It was 4% from the measured density (root mean square) in 45 oxide glasses and dense films.", "g_per_cm3": 3.2}, "thermal_conductivity": {"method": "Calculated by the harmonic theory of Allen and Feldman, in r²SCAN+rVV10 without spin, by our plane-wave PAW DFT code. That relaxed the cell's atoms again at its volume, to 0.003 eV/Å, and found its force constants by perturbation theory, at 500 eV and Γ. They were interpolated to 4×4×4 wavevectors, with the long-ranged forces of the Born charges. A mode's diffusivity sums its couplings to the others by the heat flux, and we gave that sum's delta function a Gaussian's standard deviation of 1.6 meV, which is four spacings of the lower half of the modes. The modes have Bose–Einstein statistics, and the structure is frozen at every temperature. Anharmonicity, the long free paths of sound waves, any electrons' heat and a film's interfaces are left out.", "known_error": "It usually reads low, and it failed its check on films. For about 55 bulk oxide glasses at room temperature, it gave a median 0.8 of the measured value, and 0.65 to 1.1 for eight in ten. About a quarter of those were measured as diffusivities, which we multiplied by our own heat capacities. For 19 oxide and nitride films the median was 0.8 too, but that range was 0.5 to 1.6, and it predicted the changes between one laboratory's films no better than assuming none. In–Zn and In–Ga–Zn oxides read 0.45 to 0.75, and no oxide of Hf or Zr could be checked. Other temperatures are nearly unchecked, and the cold values can be much lower still, as Si₃N₄'s was at 100 K.", "at_300_k_w_per_m_k": 1.21, "along_x_y_and_z_at_300_k_w_per_m_k": [1.11, 1.15, 1.38], "by_temperature_w_per_m_k": {"100 K": 0.482, "150 K": 0.75, "200 K": 0.953, "250 K": 1.1, "300 K": 1.21, "400 K": 1.35, "500 K": 1.44, "600 K": 1.49}}, "dielectric_response": {"method": "Perturbation theory in r²SCAN+rVV10 by our DFT code, on a shifted 2×2×2 mesh, with the ions' part from the harmonic modes at Γ. One soft mode can dominate that part in a cell.", "known_error": "These weren't themselves checked against measurements. In 356 oxide cells both constants were a median 2% above those of a method in VASP, whose static constant erred by about 25% against measured oxides. That one was 1.6 to 1.8 times too high for five of nine films with much La or Zr, and only 0.4 to 0.6 of the four highest measured constants, those of Nb₂O₅, SrTa₂O₆, LaLuO₃ and a bismuth borate.", "electronic_dielectric_constant": 2.89, "static_dielectric_constant": 8.64, "mean_born_charges_e": {"Al": 2.85, "B": 2.24, "O": -1.82, "Zr": 4.52}}, "run_times": ["r²SCAN+rVV10 relaxation, perturbation theory with a field and Allen–Feldman sums in our DFT code (101 atoms): 362 s on 16 vCPUs (AMD EPYC)."]}